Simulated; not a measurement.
{"formula": "LaPtZn2", "space_group": "Cmcm", "property": "relaxed structure and formation energy", "method": {"name": "r²SCAN", "program": "our DFT code", "known_error": "On alloys and other crystals with few anions or none in our tests, it missed measured formation enthalpies by 0.05 eV per atom and volumes by 1.5% on average. Its competing phases and elements may have used one too. Put on one zero, their energies agreed within 0.13 meV per atom in nine of ten, but about one magnetic run in fifty ended in another state."}, "notes": ["A learned potential took the relaxation's first steps, and DFT finished it. No distortion of lower symmetry was looked for, except any that an order of spins or orbitals brings, so the crystal may be unstable against one.", "The values with spin–orbit coupling rest on a further run, with no atom moved. All the others leave it out. In our tests on six compounds, our DFT code and VASP differed by 0.01 eV per atom on average in the coupling's effect on the formation energy.", "The hull is built from a list of measured and predicted phases of these elements, in the same method. Most of those were relaxed by a learned potential and then loosely by DFT, which in a few left the potential's cell as it was.", "In our tests the cohesive energies of 22 transition metals missed by 0.4 eV per atom on average, and a compound carries its elements' errors in proportion.", "The states at the Fermi level are averaged over about 0.1 eV.", "The formation energy is relative to double hcp La, fcc Pt and hcp Zn.", "Our list of phases has no other structure of this formula, so none was compared."], "structure": {"cell": {"a": 4.268, "b": 10.058, "c": 7.479}, "sites": [["La", "4c", 0, 0.0699, 0.25], ["Pt", "4c", 0, 0.786, 0.25], ["Zn", "8f", 0, 0.3528, 0.0561]], "relaxed_in": "r²SCAN", "before_relaxation": {"source": "a calculated one from the Alexandria database", "space_group": "Cmcm", "cell": {"a": 4.326, "b": 10.058, "c": 7.498}, "sites": [["La", "4c", 0, 0.0735, 0.25], ["Pt", "4c", 0, 0.7867, 0.25], ["Zn", "8f", 0, 0.3586, 0.0563]]}}, "values": {"formation_energy_eV_per_atom": -0.771, "energy_above_hull_meV_per_atom": 11, "cohesive_energy_eV_per_atom": 3.91, "band_gap_eV": 0.0, "states_at_fermi_level_per_eV_per_atom": 0.43, "unenhanced_sommerfeld_coefficient_mJ_per_K2_per_mol_of_atoms": 1.01, "density_g_per_cm3": 9.61, "volume_Å3_per_atom": 20.07, "magnetic_order": "none", "formation_energy_with_spin_orbit_eV_per_atom": -0.756, "band_gap_with_spin_orbit_eV": 0.0, "states_at_fermi_level_with_spin_orbit_per_eV_per_atom": 0.42, "dimensions_of_bonding": 3, "is_polar": false, "nearest_neighbours_Å": {"Pt–Zn": 2.67, "La–Pt": 2.85}, "neighbours": {"La": "3 Pt (1 at 2.85 and 2 at 3.05 Å), 10 Zn (2 at 3.19, 4 at 3.23 and 4 at 3.38 Å) and 2 La at 4.00 Å", "Pt": "6 Zn (4 at 2.67 and 2 at 2.68 Å) and 3 La (1 at 2.85 and 2 at 3.05 Å)", "Zn": "3 Pt (2 at 2.67 and 1 at 2.68 Å), 4 Zn (1 at 2.90, 1 at 3.08 and 2 at 3.09 Å) and 5 La (1 at 3.19, 2 at 3.23 and 2 at 3.38 Å)"}, "lowest_mixture_of_other_formulas": [{"formula": "LaPtZn", "space_group": "Pnma", "share_of_atoms": 0.589, "formation_energy_eV_per_atom": -0.972, "structure_is_by_analogy": true}, {"formula": "La3Zn22", "space_group": "I4_1/amd", "share_of_atoms": 0.223, "formation_energy_eV_per_atom": -0.314, "structure_is_from": "the Materials Project"}, {"formula": "LaPt2Zn4", "space_group": "P4_2/mnm", "share_of_atoms": 0.188, "formation_energy_eV_per_atom": -0.74, "structure_is_from": "Alexandria"}], "energy_above_that_mixture_meV_per_atom": 11}, "notes_on_the_results": {"notes": ["The relaxed crystal is itself among the listed phases, one from Alexandria.", "No lower state came from starting with parallel or opposed spins."]}, "run_times": {"relaxation_and_ground_state": ["The learned potential PET-MAD, first guess at the structure, which DFT may not use (8 atoms): 13 s on 4 vCPUs (Intel Xeon).", "Our DFT code, r²SCAN single point, 8 runs (8 atoms): from 10 s (256 k-points, light settings) to 30 s (600 k-points) on 4 vCPUs (AMD EPYC), summing to 2.6 min.", "Our DFT code, r²SCAN single point, 4 runs (16 atoms, spin-polarised, light settings): from 14 s (120 k-points) to 19 s (128 k-points) on 16 vCPUs (AMD EPYC), summing to 64 s.", "Our DFT code, r²SCAN relaxation, 2 runs (8 atoms): 10 s (240 k-points, 5 steps) and 23 s (600 k-points, 7 steps) on 16 vCPUs (AMD EPYC).", "Our DFT code, r²SCAN single point with band energies (8 atoms, 288 k-points, bands at 244 k-points): 12 s on 16 vCPUs (AMD EPYC).", "Our DFT code, r²SCAN single point with density of states (8 atoms, 108 k-points, 864-point k-mesh for the density of states): 20 s on 4 vCPUs (AMD EPYC).", "Our DFT code, r²SCAN+SOC single point with density of states (8 atoms, 108 k-points, 864-point k-mesh for the density of states): 20 s on 16 vCPUs (AMD EPYC).", "Together these used 47 vCPU-minutes."]}}